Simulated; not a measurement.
{"formula": "CsBiS2", "space_group": "P2_1/c", "property": "spin–orbit splittings at the band edges", "method": {"name": "r²SCAN with spin–orbit coupling", "program": "dft", "known_error": "In our tests on 11 semiconductors with no atom heavier than tellurium, r²SCAN's split-off energies were typically 5% under the measured ones (in Carrier and Wei, arXiv:cond-mat/0403409), while its gaps are usually too narrow, and its spin splittings have had only one test against measurement (Sakano et al., arXiv:1205.3005)."}, "notes": ["The bands, and so the gap, were made self-consistent with spin–orbit coupling, with no atom moved.", "The crystal has an inversion, which with time reversal keeps every level twofold, so no band's spins are split.", "Coordinates of k are in the reciprocal axes of the conventional cell.", "The remaining notes are on the crystal's structure and ground state.", "Without spin–orbit coupling, the gap in r²SCAN+rVV10 of a compound of Pb, Bi or Po can be far wider than the real one, as it is in PbTe and Bi₂Te₃.", "With spin–orbit coupling a gap in r²SCAN+rVV10 is usually too narrow, so it needn't be nearer the real one than the gap without."], "values": {"r²SCAN_gap_without_the_coupling_eV": 1.96, "r²SCAN_gap_with_the_coupling_eV": 1.7, "valence_top_at": "near k = (0.08, 0, 0.33)", "conduction_bottom_at": "near k = (0.33, 0, 0)", "valence_spin_splitting_meV": 0, "valence_spin_splitting_coefficient_α_eV_Å": 0, "conduction_spin_splitting_meV": 0, "conduction_spin_splitting_coefficient_α_eV_Å": 0}, "measured": ["Measured: band gap 1.43 eV (β, CsSbS2 type)."], "structure": {"cell": {"a": 7.756, "b": 9.572, "c": 7.315, "beta": 101.67}, "sites": [["Cs", "4e", 0.1327, 0.0668, 0.285], ["Bi", "4e", 0.4174, 0.6657, 0.3543], ["S", "4e", 0.1903, 0.7477, 0.5376], ["S", "4e", 0.3228, 0.0888, 0.8024]], "relaxed_in": "r²SCAN+rVV10", "starting_structure": "a calculated one from the Materials Project"}, "ground_state": {"method": "r²SCAN+rVV10", "program": "dft", "energy_above_hull_meV_per_atom": 30, "magnetic_order": "none"}, "notes_on_the_results": {"notes": ["Without the coupling, neither edge is a threefold level that lies clear of the other bands, so no split-off energy is given.", "The remaining notes are on the crystal's structure and ground state.", "The crystal lies 30 meV per atom above another structure of this formula, one built by analogy with a form of RbBiS₂, in space group R-3m."]}, "run_times": {"this_property": ["r²SCAN single point (16 atoms, 20 k-points): 10 s on 4 vCPUs (AMD EPYC).", "r²SCAN single point (16 atoms, 72 k-points): 9 s on 16 vCPUs (AMD EPYC).", "r²SCAN single point with band energies, 2 runs (16 atoms, 20 k-points): 12 s (bands at 32 k-points) and 13 s (bands at 65 k-points) on 16 vCPUs (AMD EPYC).", "r²SCAN single point with band energies (16 atoms, 20 k-points, bands at 10 k-points): 18 s on 4 vCPUs (AMD EPYC).", "r²SCAN+SOC single point with band energies (16 atoms, 20 k-points, with a search for the band edges over many further k-points): 24 s on 16 vCPUs (AMD EPYC).", "Together these used 17 vCPU-minutes."]}}